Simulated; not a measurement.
{"material": "amorphous SiO₂/largely crystalline HfO₂ with an oxide layer of 50% Al and 50% Y", "family": "dipole layers between amorphous silica and largely crystalline hafnia", "design": {"dopant": "Y", "codopant": "Al", "share": 50}, "added_cations_1e14_per_cm2": {"Al": 3.63, "Y": 3.63}, "method": "Learned potentials made this structure. NEP89 quenched the two films, and PET-MAD relaxed them, and then, with every mass set to 25 u, melted the middle of the stack at 5000 K, held it at 3200 K for 4.5 ps, cooled it to 1400 K in 9 ps and then to 100 K, and relaxed it. r²SCAN at 500 eV (PAW, Γ point, dipole correction) then relaxed it for up to 12 steps, towards 0.12 eV/Å. Atoms tagged 0 stayed where the potentials put them, and those tagged 2 moved as one body. The undoped stacks' and crystalline oxides' values were calculated beforehand in the DFT code, with the same PAW files. A threshold shift is the vacuum step of a blank, which is the same stack with a layer of HfO₂, less this stack's.", "check_against_measurements": "This method missed its check: for six elements, differences between mean shifts were 0.32 V off, where 0.25 was allowed and predicting no change gives 0.44. That supports a large change's direction, and not its size. The other quantities are unchecked. Measured with Al alone, in other stacks: +40 mV for each 10¹⁴/cm² (Suarez-Segovia et al., IEEE Electron Device Letters), and +0.12 V for 0.56 nm of its oxide (Zheng et al., IEEE Transactions on Electron Devices, 2022). Measured with Y alone, in other stacks: −0.14 V for 0.1 nm of its oxide, and −0.22 V for 0.7 nm (Zheng et al., IEEE Transactions on Electron Devices, 2022).", "limits": "There is no silicon channel, gate metal or fixed charge, and the layer was put at the interface by hand. The potentials have no explicit long-range electrostatics. PET-MAD's energies favour large dipoles more than r²SCAN's do, so it probably exaggerates differences between layers. The slab's free faces can set its gap. The melt's height is fixed by an assumed volume for each oxide, which the added thickness mostly repeats.", "note": "This is one small glass. Its step scatters from glass to glass by 0.6 to 1.2 V, depending on the layer, so only the mean of many is a prediction. A state's shares are as the DFT code divides it among the atoms, and another division would give other shares.", "zero_of_the_shifts": "The blank only adds HfO₂ to HfO₂, which should shift nothing, yet its vacuum step lies 0.26 ± 0.05 V from that of the stack with no layer, for an unknown cause. So the zero of these shifts is unsure by about that much, and those from the blank were mostly more negative than the measured ones. This layer's mean shift is negative from the blank and positive from the stack with no layer, so the calculation doesn't show which way it moves a threshold.", "threshold_shift_of_all_cells_V": {"mean": -0.181, "standard_error": 0.07, "cells": 128, "mean_from_the_stack_with_no_layer": 0.084}, "r2SCAN": {"vacuum_step_hafnia_less_silica_eV": -1.976, "slab_gap_eV": 4.475, "highest_filled_state_shares": {"Si": 0.02, "O": 0.95, "Hf": 0.01, "Al": 0.01, "Y": 0.01}, "lowest_empty_state_shares": {"Si": 0.0, "O": 0.4, "Hf": 0.6, "Al": 0.0, "Y": 0.0}, "threshold_shift_V": 0.58, "largest_force_left_eV_per_angstrom": 0.102, "dopants": {"Al": {"effective_coordination_number": 3.9, "oxygen_bond_angstrom": 1.758, "share_of_its_oxygens_on_Si": 0.5, "share_of_its_oxygens_on_Hf": 0.5}, "Y": {"effective_coordination_number": 5.43, "oxygen_bond_angstrom": 2.305, "share_of_its_oxygens_on_Si": 0.35, "share_of_its_oxygens_on_Hf": 0.6}}, "Si_O_Si_bridges": 42, "oxygens_on_one_Si": 12, "O_O_bonds": 0}, "structure_from_the_learned_potentials": {"cell_angstrom": [10.5, 10.5, 29.0], "elements": "Si O O Si O O O O O O O O O O Si O O O O Si O Si O Si O O O Si O O Si O Si Si O O O O O Si O O Si Si Si Si Si O O O O O O Si Si O O O Si Si Si Si O O O O O O Si Si O O O O Hf O O Hf Hf O O Hf O O O O O Hf Hf O O Hf Hf O O Hf O O O O O Hf O O O Hf Hf Hf O O Hf O O O Hf O O O O O O O O Hf O Hf Hf Hf Hf O O O O O O O O Hf Hf Hf Hf O O O O O Al Y Y O Al Y O Y O O O O Al O Al O O O", "tags": "10011111001101001000000010101101100110010001010000011001001111001111100122122122222111111222112121112121222112121222112211221121211122121222111111111111111111111111", "positions_angstrom": [[5.487, 4.927, 10.017], [6.033, 1.217, 6.512], [3.886, 8.082, 8.828], [3.304, 4.458, 11.936], [0.97, 1.036, 12.236], [0.131, 6.797, 12.207], [0.07, 0.4, 9.762], [6.56, 3.74, 10.161], [4.447, 2.524, 8.238], [1.002, 2.716, 5.475], [3.967, 3.988, 15.427], [7.971, 1.894, 11.5], [8.086, 0.843, 8.198], [1.552, 7.462, 9.979], [3.244, 1.565, 8.768], [6.092, 9.52, 8.044], [8.918, 3.029, 13.931], [9.304, 9.105, 8.247], [6.905, 5.936, 6.24], [1.547, 9.244, 6.079], [5.449, 5.414, 8.491], [9.769, 4.477, 8.708], [0.288, 3.91, 7.608], [2.596, 6.413, 6.202], [6.543, 0.108, 12.786], [10.462, 9.365, 5.8], [8.195, 10.057, 10.564], [6.982, 0.121, 7.214], [4.262, 5.415, 12.932], [4.077, 4.298, 10.522], [2.14, 1.703, 6.09], [8.343, 4.453, 11.885], [5.09, 6.73, 12.36], [4.805, 9.402, 9.015], [7.857, 9.764, 6.146], [9.032, 3.296, 9.526], [1.921, 5.175, 11.618], [8.753, 5.523, 8.018], [1.642, 5.239, 5.604], [10.097, 2.881, 15.0], [5.622, 3.816, 6.339], [9.032, 7.354, 6.183], [8.516, 5.862, 6.454], [7.936, 0.338, 12.01], [4.952, 2.414, 6.688], [1.382, 0.622, 10.758], [9.152, 8.893, 6.611], [4.192, 6.049, 6.182], [2.104, 0.169, 5.538], [2.278, 7.878, 5.497], [9.487, 4.816, 5.592], [2.47, 1.726, 10.182], [2.342, 9.772, 10.922], [5.515, 5.344, 6.855], [2.284, 7.912, 8.579], [4.999, 9.562, 10.633], [2.138, 6.531, 7.757], [2.01, 1.713, 7.726], [9.068, 10.402, 9.232], [0.872, 6.254, 10.89], [7.986, 4.287, 13.466], [7.993, 3.319, 10.772], [3.814, 0.082, 8.606], [1.738, 9.137, 7.682], [0.039, 5.349, 9.84], [9.063, 10.381, 13.064], [5.773, 6.233, 10.965], [3.826, 9.971, 13.128], [3.722, 9.294, 11.619], [0.465, 4.179, 6.017], [3.65, 2.209, 5.74], [3.79, 7.727, 12.064], [7.326, 10.218, 23.458], [2.078, 3.207, 23.476], [7.484, 8.627, 19.284], [2.078, 10.211, 23.464], [4.521, 6.704, 23.525], [2.54, 8.564, 19.357], [5.95, 3.207, 21.984], [9.765, 3.21, 23.522], [7.325, 3.214, 23.452], [0.705, 10.212, 21.992], [9.767, 6.714, 23.516], [2.462, 6.829, 15.13], [9.344, 8.187, 18.893], [9.447, 3.045, 16.462], [0.925, 3.348, 19.904], [2.875, 8.831, 14.709], [7.384, 4.776, 19.412], [2.078, 6.714, 23.474], [4.522, 3.202, 23.52], [0.707, 3.213, 22.001], [2.326, 5.149, 19.395], [8.48, 2.938, 19.263], [10.091, 4.961, 21.706], [4.322, 0.014, 17.15], [2.114, 8.459, 21.512], [5.77, 1.508, 17.762], [8.327, 0.023, 18.554], [5.136, 6.561, 15.996], [7.362, 8.461, 21.507], [10.4, 6.796, 17.892], [10.089, 8.463, 21.7], [3.388, 0.001, 19.074], [2.117, 4.964, 21.519], [8.62, 8.462, 23.089], [3.37, 1.454, 23.097], [7.092, 1.379, 19.33], [3.28, 1.971, 17.281], [7.364, 4.969, 21.503], [4.706, 3.33, 17.961], [4.521, 10.204, 23.522], [9.044, 5.344, 18.522], [9.767, 10.212, 23.515], [8.617, 1.462, 23.086], [7.361, 1.462, 21.5], [6.176, 10.135, 19.893], [0.996, 4.999, 17.811], [10.09, 1.465, 21.702], [4.834, 1.455, 21.701], [0.995, 10.209, 19.846], [6.445, 6.718, 19.786], [4.839, 4.958, 21.71], [3.37, 8.454, 23.098], [6.011, 3.188, 19.811], [5.104, 6.801, 18.063], [8.617, 4.961, 23.089], [2.172, 1.601, 19.337], [5.952, 10.208, 21.99], [3.422, 3.319, 19.473], [6.146, 4.856, 17.859], [1.024, 6.707, 19.848], [2.114, 1.466, 21.512], [4.838, 8.455, 21.707], [0.827, 3.948, 14.796], [7.327, 6.713, 23.468], [3.596, 5.242, 17.625], [0.708, 6.712, 21.998], [5.956, 6.708, 21.995], [3.373, 4.955, 23.102], [10.142, 3.467, 18.244], [6.791, 7.955, 17.542], [0.659, 1.635, 18.013], [4.07, 8.551, 17.811], [6.446, 3.928, 13.707], [0.331, 1.393, 14.857], [3.632, 5.667, 15.819], [2.523, 2.186, 15.104], [0.217, 6.221, 14.26], [1.303, 8.365, 17.794], [0.184, 0.159, 13.517], [10.374, 10.082, 17.985], [2.681, 10.38, 15.941], [7.104, 7.182, 15.29], [5.144, 9.638, 15.423], [3.618, 6.787, 19.606], [6.079, 7.347, 13.43], [3.376, 3.157, 12.905], [5.31, 0.162, 13.965], [4.733, 1.702, 14.563], [4.852, 3.394, 13.977], [8.436, 5.62, 14.288], [1.128, 9.229, 14.038], [9.726, 7.162, 16.065]]}, "structure_after_r2SCAN": {"cell_angstrom": [10.5, 10.5, 29.0], "elements": "Si O O Si O O O O O O O O O O Si O O O O Si O Si O Si O O O Si O O Si O Si Si O O O O O Si O O Si Si Si Si Si O O O O O O Si Si O O O Si Si Si Si O O O O O O Si Si O O O O Hf O O Hf Hf O O Hf O O O O O Hf Hf O O Hf Hf O O Hf O O O O O Hf O O O Hf Hf Hf O O Hf O O O Hf O O O O O O O O Hf O Hf Hf Hf Hf O O O O O O O O Hf Hf Hf Hf O O O O O Al Y Y O Al Y O Y O O O O Al O Al O O O", "tags": "10011111001101001000000010101101100110010001010000011001001111001111100122122122222111111222112121112121222112121222112211221121211122121222111111111111111111111111", "positions_angstrom": [[5.44, 4.937, 10.009], [6.033, 1.217, 6.512], [3.886, 8.082, 8.828], [3.258, 4.764, 11.997], [0.918, 1.143, 12.202], [-0.118, 7.005, 11.989], [0.045, 0.462, 9.738], [6.41, 3.661, 10.198], [4.447, 2.524, 8.238], [1.002, 2.716, 5.475], [4.269, 4.336, 15.278], [8.047, 1.908, 11.38], [8.086, 0.843, 8.198], [1.505, 7.506, 9.944], [3.244, 1.565, 8.768], [6.092, 9.52, 8.044], [8.86, 3.1, 13.709], [9.304, 9.105, 8.247], [6.905, 5.936, 6.24], [1.547, 9.244, 6.079], [5.449, 5.414, 8.491], [9.769, 4.477, 8.708], [0.288, 3.91, 7.608], [2.596, 6.413, 6.202], [6.497, 0.266, 12.606], [10.462, 9.365, 5.8], [8.202, 10.025, 10.53], [6.982, 0.121, 7.214], [4.304, 5.692, 12.957], [3.949, 4.538, 10.557], [2.14, 1.703, 6.09], [8.372, 4.517, 11.651], [5.168, 6.93, 12.181], [4.805, 9.402, 9.015], [7.857, 9.764, 6.146], [8.931, 3.294, 9.388], [1.818, 5.463, 11.843], [8.753, 5.523, 8.018], [1.642, 5.239, 5.604], [9.921, 2.972, 14.88], [5.622, 3.816, 6.339], [9.032, 7.354, 6.183], [8.516, 5.862, 6.454], [7.934, 0.373, 11.917], [4.952, 2.414, 6.688], [1.349, 0.685, 10.733], [9.152, 8.893, 6.611], [4.192, 6.049, 6.182], [2.104, 0.169, 5.538], [2.278, 7.878, 5.497], [9.487, 4.816, 5.592], [2.476, 1.763, 10.181], [2.263, 9.812, 10.891], [5.515, 5.344, 6.855], [2.284, 7.912, 8.579], [4.967, 9.663, 10.617], [2.138, 6.531, 7.757], [2.01, 1.713, 7.726], [9.07, 10.41, 9.209], [0.77, 6.359, 10.834], [8.009, 4.411, 13.227], [7.93, 3.316, 10.651], [3.814, 0.082, 8.606], [1.738, 9.137, 7.682], [0.105, 5.268, 9.853], [9.011, 10.404, 13.031], [5.852, 6.234, 10.892], [3.753, 10.024, 13.066], [3.662, 9.362, 11.571], [0.465, 4.179, 6.017], [3.65, 2.209, 5.74], [3.806, 7.773, 11.819], [7.584, 10.92, 22.816], [2.336, 3.909, 22.834], [7.768, 9.335, 18.639], [2.336, 10.914, 22.822], [4.779, 7.406, 22.883], [2.692, 9.186, 18.729], [6.208, 3.909, 21.342], [10.023, 3.913, 22.88], [7.583, 3.917, 22.81], [0.963, 10.915, 21.35], [10.025, 7.416, 22.874], [2.5, 7.057, 14.836], [9.614, 8.889, 18.168], [9.197, 3.206, 16.297], [1.158, 3.983, 19.275], [2.836, 9.131, 15.016], [7.645, 5.474, 18.8], [2.336, 7.416, 22.832], [4.78, 3.904, 22.878], [0.965, 3.916, 21.359], [2.572, 5.791, 18.779], [8.812, 3.69, 18.881], [10.349, 5.664, 21.064], [4.614, 0.679, 16.706], [2.372, 9.162, 20.87], [6.093, 2.196, 17.167], [8.67, 0.701, 17.928], [5.28, 7.121, 15.46], [7.62, 9.164, 20.865], [10.611, 7.433, 17.254], [10.347, 9.165, 21.058], [3.699, 0.556, 18.611], [2.375, 5.667, 20.877], [8.878, 9.164, 22.447], [3.628, 2.157, 22.455], [7.472, 2.094, 18.661], [3.588, 2.535, 16.95], [7.622, 5.672, 20.861], [4.988, 3.996, 17.42], [4.779, 10.907, 22.88], [9.288, 5.982, 17.864], [10.025, 10.914, 22.873], [8.875, 2.164, 22.444], [7.619, 2.165, 20.858], [6.489, 10.865, 19.232], [1.227, 5.637, 17.204], [10.348, 2.168, 21.06], [5.092, 2.158, 21.059], [1.23, 10.893, 19.115], [6.697, 7.41, 19.182], [5.097, 5.66, 21.067], [3.628, 9.156, 22.456], [6.299, 3.884, 19.183], [5.3, 7.458, 17.504], [8.875, 5.664, 22.447], [2.476, 2.226, 18.73], [6.21, 10.91, 21.348], [3.674, 4.003, 18.948], [6.419, 5.558, 17.244], [1.26, 7.437, 19.184], [2.372, 2.169, 20.87], [5.096, 9.158, 21.065], [0.672, 4.037, 14.731], [7.585, 7.416, 22.826], [3.855, 5.873, 17.139], [0.966, 7.415, 21.355], [6.214, 7.41, 21.353], [3.631, 5.658, 22.46], [10.374, 4.12, 17.668], [6.973, 8.632, 16.965], [1.054, 2.398, 17.265], [4.082, 9.087, 17.153], [6.46, 4.066, 13.401], [0.137, 1.461, 14.857], [3.9, 6.071, 15.268], [2.426, 2.553, 15.02], [0.32, 6.364, 13.94], [1.552, 8.95, 16.96], [0.139, 0.25, 13.466], [10.664, 10.826, 17.116], [2.734, 11.011, 15.795], [7.384, 7.541, 14.826], [5.19, 9.968, 15.19], [3.842, 7.46, 19.066], [6.266, 7.666, 13.036], [3.318, 3.451, 12.944], [5.221, 0.345, 13.702], [4.731, 1.883, 14.427], [4.925, 3.532, 13.847], [8.504, 5.721, 14.038], [1.137, 9.478, 14.152], [9.769, 7.569, 15.477]]}, "run_times": ["melt and quench of 2 cells with the learned potential PET-MAD, 64 runs (164 atoms): 1,967 to 5,320 s each on 4 vCPUs (AMD EPYC, Intel Xeon).", "r²SCAN relaxation, 128 runs (164 atoms): 101 to 835 s each on 16 vCPUs (AMD EPYC, Intel Xeon).", "HSE06 single point, 4 runs (164 atoms): 487 to 615 s each on 16 vCPUs (AMD EPYC)."]}